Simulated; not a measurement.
{"formula": "C24H40CoN2Si2", "space_group": "P-1", "property": "magnetic ground state among collinear orders", "method": {"name": "r²SCAN+rVV10", "program": "dft", "known_error": "On insulators without a U in our tests, it told rightly whether a magnet has a net moment or is an antiferromagnet in 124 of 135, missed measured ordered moments by 0.4 μB on average, and gave an order to 9 of 22 that really have none. Its competing phases and elements may have used any of our builds. Put on one zero, their energies agreed within 0.13 meV per atom in nine of ten, but about one magnetic run in fifty ended in another state."}, "notes": ["The moments are spins alone, and a site's is that within a sphere whose radius is about 0.4 of its atom's shortest bond.", "A label such as C6 counts that element's sites, in the structure's order.", "Without a U, the gap in r²SCAN+rVV10 of a compound with moments on an open d shell can be several times too narrow."], "caution": "Some of these results are doubtful; see the notes after them.", "structure": {"cell": {"a": 7.61, "b": 9.224, "c": 10.204, "alpha": 105.52, "beta": 109.3, "gamma": 103.06}, "sites": [["N", "2i", 0.2399, 0.14, 0.475], ["H", "2i", 0.0207, 0.7632, 0.6408], ["H", "2i", 0.0665, 0.6197, 0.3343], ["H", "2i", 0.0935, 0.5881, 0.1644], ["H", "2i", 0.1232, 0.0725, 0.7863], ["H", "2i", 0.1429, 0.9738, 0.5641], ["H", "2i", 0.1719, 0.6493, 0.6087], ["H", "2i", 0.2114, 0.3144, 0.0412], ["H", "2i", 0.2176, 0.5107, 0.2947], ["H", "2i", 0.2031, 0.895, 0.4133], ["H", "2i", 0.2414, 0.2629, 0.6778], ["H", "2i", 0.281, 0.8466, 0.7403], ["H", "2i", 0.2871, 0.3831, 0.5743], ["H", "2i", 0.3692, 0.5873, 0.0277], ["H", "2i", 0.3934, 1.0028, 0.1148], ["H", "2i", 0.3958, 0.0174, 0.5921], ["H", "2i", 0.408, 0.5482, 0.8623], ["H", "2i", 0.4337, 0.2904, 0.2645], ["H", "2i", 0.4773, 0.3202, 0.6726], ["H", "2i", 0.497, 0.7468, -0.0077], ["H", "2i", 0.5113, 0.3839, 0.4687], ["Co", "1a", 0, 0, 0], ["Si", "2i", 0.1339, 0.6593, 0.8424], ["C", "2i", 0.0234, 0.09, 0.8388], ["C", "2i", 0.07, 0.2183, 0.9751], ["C", "2i", 0.0803, 0.533, 0.2447], ["C", "2i", 0.0984, 0.8019, 0.9912], ["C", "2i", 0.153, 0.7368, 0.6946], ["C", "2i", 0.1778, 0.0099, 0.2177], ["C", "2i", 0.2462, 0.9497, 0.1068], ["C", "2i", 0.2459, 0.9992, 0.5132], ["C", "2i", 0.2886, 0.1515, 0.3565], ["C", "2i", 0.3165, 0.2843, 0.6065], ["C", "2i", 0.3737, 0.6324, 0.9398], ["C", "2i", 0.4184, 0.2838, 0.3645]], "relaxed_in": "r²SCAN+rVV10", "starting_structure": "a measured one from the Crystallography Open Database"}, "values": {"magnetic_order": "ferromagnetic", "kind_of_order_is_decided_in_this_method": false, "net_moment_μB_per_formula_unit": 1.0, "magnetisation_T": 0.019, "site_moments_μB": {"Co": 0.81, "C6": 0.03}}, "ground_state": {"method": "r²SCAN+rVV10", "program": "dft", "energy_above_hull_meV_per_atom": 182}, "notes_on_the_results": {"notes": ["Its volume ends 6% smaller than in the measured structure from which it began. The calculation leaves out thermal and zero-point expansion.", "The magnetic order is undecided, since the lowest states are too close to rank with confidence. One of them has opposed spins and no net moment, and the values are for another. The spins lie 7.6 Å or more apart and hardly couple, so they would be paramagnetic at all but the lowest temperatures.", "This is the lowest state found from nine collinear starts. With the full k-points, and relaxed only where that promised a gain, the best other state, in which the share of Co–Co pairs that are opposed is all at 7.61 Å, none at 9.22 Å and none at 10.20 Å, lies within 0.1 meV per Co of it.", "Other spin states of Co were relaxed from the one that is given, of a net 1 μB per Co, with any net moment held. They kept its symmetry, so another distortion could lower them. The state of 3 μB lies 599 meV per Co higher. Holding a net 5 μB per Co in place of 1 costs 4.8 eV with no atom moved, so that wasn't relaxed."]}}